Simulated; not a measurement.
{"formula": "CaMoO3", "space_group": "P2_1/c", "property": "electric field gradients and quadrupole couplings", "method": {"name": "r²SCAN+U (U = 2.7 eV on Mo)", "program": "dft", "known_error": "In our tests on 74 crystals, none a known magnet or with a U, 83 quadrupole couplings lay typically 10% from the measured ones, but small ones can be far off, and in four salts with nearly degenerate d orbitals Fe's Mössbauer splittings were mostly 1.6 to 3 times too large."}, "notes": ["The gradients are for atoms at rest. Vzz is the tensor's principal value of largest size. A coupling is the size of eQVzz/h, for the isotope's tabulated quadrupole moment Q (Stone, IAEA, INDC(NDS)-0833, 2021). A site's number counts its element's sites in the structure's order.", "The gradients are those of the magnetic state, whose order, uneven filling of the orbitals or slight distortion can give a site a gradient or an asymmetry that the structure's symmetry forbids. Where it makes a site's atoms differ, the largest is given. An NQR line leaves out the hyperfine field of that order, which would split it.", "The remaining notes are on the crystal's structure and ground state.", "The gap in r²SCAN+U may be too narrow, but a U on Mo or W can also open a gap in a crystal that is really a metal.", "r²SCAN+U can choose the wrong magnetic order, or give one to a crystal that really has none."], "caution": "Some of these results are doubtful; see the notes after them.", "values": {"sites": {"Ca": {"Vzz_1e21_V_per_m2": -1.95, "asymmetry": 0.48, "isotope": "43Ca", "quadrupole_coupling_size_MHz": 1.93, "highest_NQR_line_MHz": 0.403}, "Mo1": {"Vzz_1e21_V_per_m2": -8.13, "asymmetry": 0.66, "isotope": "95Mo", "quadrupole_coupling_size_MHz": 4.32, "highest_NQR_line_MHz": 1.21}, "Mo2": {"Vzz_1e21_V_per_m2": -8.27, "asymmetry": 0.47, "isotope": "95Mo", "quadrupole_coupling_size_MHz": 4.4, "highest_NQR_line_MHz": 1.27}, "O1": {"Vzz_1e21_V_per_m2": 4.55, "asymmetry": 0.95, "Vzz_axis": "at 19° to its shortest bond (to Mo)", "isotope": "17O", "quadrupole_coupling_size_MHz": 2.81, "highest_NQR_line_MHz": 0.75}, "O2": {"Vzz_1e21_V_per_m2": 3.49, "asymmetry": 0.14, "Vzz_axis": "at 19° to its shortest bond (to Mo)", "isotope": "17O", "quadrupole_coupling_size_MHz": 2.16, "highest_NQR_line_MHz": 0.645}, "O3": {"Vzz_1e21_V_per_m2": 4.85, "asymmetry": 0.61, "Vzz_axis": "towards a neighbouring Mo", "isotope": "17O", "quadrupole_coupling_size_MHz": 3.0, "highest_NQR_line_MHz": 0.847}}}, "structure": {"cell": {"a": 7.711, "b": 5.466, "c": 5.692, "beta": 89.97}, "sites": [["Ca", "4e", 0.2502, 0.0164, 0.4458], ["Mo", "2a", 0, 0, 0], ["Mo", "2b", 0.5, 0, 0], ["O", "4e", 0.0486, 0.2037, 0.6957], ["O", "4e", 0.2503, 0.5951, 0.5308], ["O", "4e", 0.4482, 0.1933, 0.709]], "relaxed_in": "r²SCAN+U (U = 2.7 eV on Mo)", "starting_structure": "a calculated one from the Alexandria database"}, "ground_state": {"method": "r²SCAN+U", "program": "dft", "energy_above_hull_meV_per_atom": 0, "magnetic_order": "antiferromagnetic"}, "notes_on_the_results": {"notes": ["By Löwdin's projections, O1's p orbital along the axis of Vzz holds 1.59 electrons, and the two across it 1.71 each on average; O2's p orbital along the axis of Vzz holds 1.60 electrons, and the two across it 1.70 each on average; O3's p orbital along the axis of Vzz holds 1.59 electrons, and the two across it 1.72 each on average. These counts move charge from anions to cations, so they compare only between sites with like neighbours, and to about 0.03 electron. In our tests an imbalance of under 0.2 electron followed the gradient poorly.", "Where the asymmetry is near 1, Vzz's sign and axis say little.", "The remaining notes are on the crystal's structure and ground state.", "The crystal's structure is within 0.1 Å of space group Pnma.", "The electrons with a U may settle in several states, and this is the lowest that a search found in this cell."]}, "run_times": {"this_property": ["r²SCAN+U single point with electric field gradients (20 atoms, 160 k-points, spin-polarised): 51 s on 16 vCPUs (AMD EPYC).", "r²SCAN+U single point (20 atoms, 160 k-points, spin-polarised): 60 s on 16 vCPUs (AMD EPYC).", "Together these used 30 vCPU-minutes."]}}